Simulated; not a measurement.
{"formula": "BaSiH6", "space_group": "R-3m", "property": "orbital make-up of the electronic states", "method": {"name": "r²SCAN, with Löwdin's projections of the states", "program": "our DFT code", "known_error": "In our tests on 61 crystals, our DFT code and VASP agreed within 0.05 eV on a centre and 1 point on a share nine times in ten, but another choice of orbitals often changes a share by 10 to 60% of itself, and typically moves a centre by 0.1 eV, or by 0.3 for an early metal's d and 0.7 for a metal's p."}, "notes": ["Our DFT code projects the states on free atoms' orbitals, made orthogonal by Löwdin's method, and our own script averages over energy, so counts and shares are approximate.", "A shell's centre is the mean energy of the middle 80% of its filled states, over all its element's atoms, and its marks are the means around their 10% and 90% points. Its count includes its share of the bonds, so a formally empty shell has one too.", "Energies are from the valence-band top, and states are counted down to −12 eV, or −17 for Ba 5p and Si 3p. A shell may have gaps between its marks, so its centre is a mean and needn't be a level. Weight in a distant band can pull a mark far out, and the centre too.", "The shares of the highest filled and the lowest empty state are means over any states that are degenerate with them. Those within 0.3 eV can differ, since a flatter band nearby can outweigh that state.", "The empty d shell of Ba is projected on for the shares, and not for the counts.", "The d shell of Ba is wide enough to take in part of the neighbours' states, so its weight in the filled states can be too high.", "These states are calculated without spin–orbit coupling, which would split Ba 5p.", "The remaining notes are on the crystal's structure and ground state.", "The gap in r²SCAN is typically 20 to 30% too narrow, by our tests."], "caution": "Some of these results are doubtful; see the notes after them.", "structure": {"cell": {"a": 6.861, "c": 6.567}, "sites": [["Ba", "3a", 0, 0, 0], ["Si", "3b", 0, 0, 0.5], ["H", "18h", 0.1074, 0.8926, 0.6451]], "relaxed_in": "r²SCAN", "starting_structure": "a calculated one from the Alexandria database"}, "values": {"filled_shells": {"Ba 5p": {"electrons_per_atom": 6.0, "centre_eV": -12.0, "lower_mark_eV": -12.3, "upper_mark_eV": -10.4}, "Si 3p": {"electrons_per_atom": 2.7, "centre_eV": -3.86, "lower_mark_eV": -4.8, "upper_mark_eV": -3.3}, "H 1s": {"electrons_per_atom": 1.3, "centre_eV": -2.57, "lower_mark_eV": -7.1, "upper_mark_eV": -0.5}}, "shares_within_0.3_eV_of_the_valence_band_top_percent": {"H 1s": 89, "Ba 5d": 6, "Si 3p": 1, "the rest": 4}, "shares_within_0.3_eV_of_the_conduction_band_bottom_percent": {"Ba 5d": 27, "H 1s": 5, "Si 3p": 1, "the rest": 67}, "shares_of_the_highest_filled_state_percent": {"H 1s": 95, "the rest": 5}, "shares_of_the_lowest_empty_state_percent": {"Ba 5d": 27, "H 1s": 4, "the rest": 70}}, "ground_state": {"method": "r²SCAN", "program": "our DFT code", "energy_above_hull_meV_per_atom": 18, "magnetic_order": "none"}, "notes_on_the_results": {"notes": ["The highest energy at which Ba 5p holds most of the states is −11.72 eV, and the next band begins 2.25 eV above that.", "The rest of the states lies in shells that aren't named, such as most elements' outer s, or in no orbital, as between the atoms. At the conduction-band bottom it is so large that the named shells are a poor description. Most metals' empty p shells aren't projected on, so their neighbours' counts and shares take in part of that weight.", "The remaining notes are on the crystal's structure and ground state.", "The crystal lies 18 meV per atom above another structure of this formula, one from our own calculations in space group C2/c."]}, "run_times": {"this_property": ["Our DFT code, r²SCAN single point with density of states, 2 runs (8 atoms, 6×6×6 k-mesh, 13×13×13 k-mesh for the density of states): 3 to 6 s each on 16 vCPUs.", "Of these, the runs added for the analysis of the shells (methods run: r²SCAN) used 48 vCPU-seconds.", "Of these, the runs added for the analysis of the band edges (methods run: r²SCAN) used 96 vCPU-seconds.", "A calculation may also rest on runs that weren't added for it."]}}